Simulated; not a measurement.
{"formula": "V3WFe2", "space_group": "Cmmm", "property": "magnetic moments under pressure", "method": {"name": "r²SCAN, from cells of slightly less and more volume with the shape and atoms relaxed, at 0 K", "program": "dft", "known_error": "In our tests of r²SCAN on three strongly magnetic metals, the net moment's fall with pressure was within 12% of the measured one in two of them, but three times too small in YFe₂, and in 29 crystals whose d ln m/d ln V was 1 or more, another meta-GGA found no magnetic order in half, and typically differed by a factor of two in the rest."}, "notes": ["The values leave out spin–orbit coupling.", "The remaining notes are on the crystal's structure and ground state.", "r²SCAN puts the magnetic metals Cr, Fe and Co too low in energy beside many of their compounds, so one that has been made can seem unstable, most of all where that element is among its competing phases.", "r²SCAN can give a metal moments that are too large, or that the real one lacks, and can choose the wrong order."], "values": {"log_moment_slope_with_log_volume": 2.73, "hydrostatic_bulk_modulus_GPa": 162}, "structure": {"cell": {"a": 4.234, "b": 12.687, "c": 5.931}, "sites": [["V", "4k", 0, 0, 0.2564], ["V", "8n", 0, 0.3346, 0.2554], ["W", "4i", 0, 0.1642, 0], ["Fe", "2b", 0.5, 0, 0], ["Fe", "2c", 0.5, 0, 0.5], ["Fe", "4j", 0, 0.1666, 0.5]], "relaxed_in": "r²SCAN", "starting_structure": "a guess, made by putting other elements into a known structure and scaling its cell"}, "ground_state": {"method": "r²SCAN", "program": "dft", "energy_above_hull_meV_per_atom": 61, "magnetic_order": "ferrimagnetic"}, "notes_on_the_results": {"notes": ["With 2% less and more volume (steps of 0.02 in ln V), and the shape and atoms relaxed, in the same magnetic order, the pressure changes by +3.41 and −3.07 GPa, which is a bulk modulus of 162 GPa. Each 1% of volume changes a by 0.33%, b by 0.33% and c by 0.33%.", "The integral of the spin density's size, which is 1.54 μB per atom, changes by −5.43% when squeezed and by +5.48% when stretched, so d ln m/d ln V is 2.73. The net moment changes by +0.024 and −0.039 μB per formula unit."]}, "run_times": {"this_property": ["r²SCAN relaxation in a fixed cell, 6 runs (12 atoms, 540 k-points, spin-polarised): from 21 s to 96 s (both of those: 3 steps) on 16 vCPUs, summing to 5.0 min."]}}